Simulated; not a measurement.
{"formula": "TiV2Se4S2", "space_group": "P3m1", "property": "Bader charges", "method": {"name": "r²SCAN+rVV10, with Bader's analysis of the density", "program": "our DFT code", "known_error": "In our tests on over 100 crystals, our DFT code's and VASP's mean charges of an element differed by 0.01 e in the median, and by about 0.3 e at most, in perchlorates, where our DFT code's match a calculation with all the electrons."}, "notes": ["A Bader charge is not an oxidation state: in a salt it's usually smaller, and in an alloy it also counts how the atoms share the space.", "Our own script averages the atoms' charges, and gives any maximum of the density on a bond between two like atoms of a non-metal or metalloid to those atoms.", "Electrons between the atoms, as in an electride, count as an atom's unless the density has a maximum there.", "The remaining notes are on the crystal's structure and ground state.", "r²SCAN+rVV10 can give a metal moments that are too large, or that the real one lacks, and can choose the wrong order."], "caution": "The crystal's structure or ground state is in some doubt; see the notes after the results.", "values": {"mean_charges_e": {"Ti": 1.78, "V": 1.36, "Se": -0.67, "S": -0.91}, "mean_basin_volumes_Å3": {"Ti": 9.0, "V": 9.9, "Se": 26.5, "S": 26.0}}, "structure": {"cell": {"a": 3.333, "c": 19.4}, "sites": [["Ti", "1a", 0, 0, 0], ["V", "1a", 0, 0, 0.3478], ["V", "1b", "1/3", "2/3", 0.6776], ["Se", "1a", 0, 0, 0.5962], ["Se", "1a", 0, 0, 0.7592], ["Se", "1b", "1/3", "2/3", 0.2663], ["Se", "1b", "1/3", "2/3", 0.4293], ["S", "1b", "1/3", "2/3", 0.077], ["S", "1b", "1/3", "2/3", 0.9226]], "relaxed_in": "r²SCAN+rVV10", "starting_structure": "a calculated one from the Alexandria database"}, "ground_state": {"method": "r²SCAN+rVV10", "program": "our DFT code", "energy_above_hull_meV_per_atom": 84, "magnetic_order": "ferromagnetic", "kind_of_order_is_decided_in_this_method": false}, "notes_on_the_results": {"notes": ["The remaining notes are on the crystal's structure and ground state.", "The magnetic order is undecided, since the lowest states are too close to rank with confidence.", "The ground state's bands, in r²SCAN+rVV10, touch or overlap only slightly, and that functional can close a real gap."]}, "run_times": {"this_property": ["Our DFT code, r²SCAN+rVV10 single point with Bader charges (9 atoms, 450 k-points, spin-polarised): 36 s on 16 vCPUs (AMD EPYC)."]}}